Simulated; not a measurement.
{"formula": "Ag3Al7", "space_group": "P-1", "property": "electric field gradients and quadrupole couplings", "method": {"name": "r²SCAN", "program": "dft", "known_error": "In our tests on 74 crystals, 83 quadrupole couplings of various elements lay typically 10% from the measured ones, and within 25% four times in five, though small ones can be far off."}, "notes": ["The gradients are for atoms at rest. Vzz is the tensor's principal value of largest size. A coupling is the size of eQVzz/h, for the isotope's tabulated quadrupole moment Q (Stone, IAEA, INDC(NDS)-0833, 2021). A site's number counts its element's sites in the structure's order."], "caution": "Some of these results are doubtful; see the notes after them.", "structure": {"cell": {"a": 4.895, "b": 4.983, "c": 7.458, "alpha": 108.86, "beta": 101.75, "gamma": 99.57}, "sites": [["Ag", "1a", 0, 0, 0], ["Ag", "2i", 0.3098, 0.6131, 0.1099], ["Al", "1f", 0.5, 0, 0.5], ["Al", "2i", 0.0971, 0.1913, 0.6985], ["Al", "2i", 0.1981, 0.4055, 0.4027], ["Al", "2i", 0.3982, 0.79, 0.7988]], "relaxed_in": "r²SCAN", "starting_structure": "a calculated one from the Alexandria database"}, "values": {"sites": {"Ag1": {"Vzz_1e21_V_per_m2": -2.28, "asymmetry": 0.77}, "Ag2": {"Vzz_1e21_V_per_m2": 1.43, "asymmetry": 0.96}, "Al1": {"Vzz_1e21_V_per_m2": -0.51, "asymmetry": 0.63, "Vzz_axis": "towards a neighbouring Al", "isotope": "27Al", "quadrupole_coupling_size_MHz": 1.82, "highest_NQR_line_MHz": 0.513}, "Al2": {"Vzz_1e21_V_per_m2": 0.28, "asymmetry": 0.29, "Vzz_axis": "at 73° to its shortest bond (to Ag)", "isotope": "27Al", "quadrupole_coupling_size_MHz": 0.988, "highest_NQR_line_MHz": 0.292}, "Al3": {"Vzz_1e21_V_per_m2": -0.47, "asymmetry": 0.43, "Vzz_axis": "towards a neighbouring Al", "isotope": "27Al", "quadrupole_coupling_size_MHz": 1.68, "highest_NQR_line_MHz": 0.487}, "Al4": {"Vzz_1e21_V_per_m2": 0.36, "asymmetry": 0.82, "Vzz_axis": "along its bonds to Ag and Al", "isotope": "27Al", "quadrupole_coupling_size_MHz": 1.27, "highest_NQR_line_MHz": 0.347}}}, "ground_state": {"method": "r²SCAN", "program": "dft", "energy_above_hull_meV_per_atom": 37, "magnetic_order": "none"}, "notes_on_the_results": {"notes": ["At Al2, a coarser mesh of k-points changes the gradient by 9%.", "By Löwdin's projections, Al1's p orbital along the axis of Vzz holds 0.72 electrons, and the two across it 0.71 each on average; Al3's p orbital along the axis of Vzz holds 0.71 electrons, and the two across it 0.72 each on average; Al4's p orbital along the axis of Vzz holds 0.76 electrons, and the two across it 0.78 each on average. These counts move charge from anions to cations, so they compare only between sites with like neighbours, and to about 0.03 electron. In our tests an imbalance of under 0.2 electron followed the gradient poorly.", "At Ag1 and Ag2, a coarser mesh of k-points may change the gradient by up to a quarter, or by 0.04 × 10²¹ V/m² where it is small.", "Where the asymmetry is near 1, Vzz's sign and axis say little."]}, "run_times": {"this_property": ["r²SCAN single point with electric field gradients, 2 runs (10 atoms): 20 s (1,260 k-points) and 44 s (2,800 k-points) on 16 vCPUs (AMD EPYC).", "r²SCAN single point (10 atoms, 600 k-points): 16 s on 16 vCPUs (AMD EPYC).", "Together these used 21 vCPU-minutes."]}}